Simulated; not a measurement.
{"formula": "MoRu6Al5", "space_group": "Immm", "property": "surface energy and work function", "of": {"face": "(0 0 1)", "termination": "Ru2Al2, with MoRu2Al at 2.12 Å beneath it as cut"}, "method": {"name": "r²SCAN on a slab", "program": "dft", "known_error": "In our r²SCAN tests, work functions were 0.2 eV too low on average and up to 0.7 (37 faces of 16 crystals), and five elements' mean surface energies within 21% of measurement; compounds' are untested."}, "notes": ["The surface stress is rough: in our test on one face of a metal, it went from 0.8 to 1.9 N/m with the mesh and the thickness.", "The cut breaks 31.3 Ru–Al (2.59 to 2.60 Å), 15.7 Al–Al (3.00 Å) and 15.7 Ru–Ru (3.00 Å) bonds per nm², for the two new faces together.", "The slab is bare and stoichiometric. A learned potential (PET-OMat) chose its cut and starting positions, from which r²SCAN relaxed it. A reconstruction may have been missed, and no other thickness was tried."], "structure": {"cell": {"a": 4.251, "b": 6.004, "c": 12.714}, "sites": [["Mo", "2a", 0, 0, 0], ["Ru", "4h", 0, 0.2471, 0.5], ["Ru", "8l", 0, 0.2511, 0.1667], ["Al", "2d", 0.5, 0, 0.5], ["Al", "4i", 0, 0, 0.3321], ["Al", "4j", 0.5, 0, 0.1656]], "relaxed_in": "r²SCAN", "starting_structure": "a calculated one from the Alexandria database", "slab": {"atoms": 24, "thickness_A": 12.7, "surface_cell": {"a": 4.25, "b": 6.0, "gamma": 90.0}}}, "values": {"surface_energy_J_per_m2": 2.41, "work_function_eV": 4.69, "tensile_surface_stress_averaged_over_directions_N_per_m": 2.3, "outer_atoms_move_out_from_slab_middle_A": {"Al": -0.02, "Ru": -0.05}}, "ground_state": {"method": "r²SCAN", "program": "dft", "energy_above_hull_meV_per_atom": 0, "magnetic_order": "none"}, "run_times": {"this_property": ["The learned potential PET-OMat, first guess at the structure, which DFT may not use (12 atoms): 14 s on 4 vCPUs (Intel Xeon).", "The learned potential PET-OMat, screening and relaxations of candidate slabs, 3 runs (at most 112 atoms): from 21 s (1 face) to 3.4 min (15 faces) on 16 vCPUs, summing to 4.4 min.", "r²SCAN relaxation in a fixed cell, 5 runs (cell with vacuum): from 26 s (24 atoms, 54 k-points, 4 steps) to 98 s (48 atoms, 27 k-points, 6 steps) on 16 vCPUs, summing to 5.8 min.", "r²SCAN single point, 10 runs: from 10 s (24 atoms, 117 k-points, cell with vacuum) to 3.1 min (48 atoms, 56 k-points, cell with vacuum) on 16 vCPUs, summing to 10 min.", "Together these used 5.5 vCPU-hours.", "These runs were for 5 cuts of its faces together."]}}